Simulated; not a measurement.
{"reaction": "LaCp3(C2H4) → LaCp3 + C2H4", "what": "Loss of C2H4 from tris(cyclopentadienyl)(ethylene)lanthanum as a neutral molecule, in the gas", "ligands": {"Cp": "cyclopentadienyl", "C2H4": "ethylene"}, "about": "Each species is calculated as one uncharged molecule in vacuum, in its lowest form found, whatever its form in a real solid, liquid or vapour. Molecules are chosen to fill series, and some have never been made.", "series": ["Loss of L from LaCp3L as a neutral molecule, in the gas"], "method": {"program": "The DFT code, in Gaussian basis sets, with all electrons and scalar relativity (X2C).", "structures": "Shapes, conformers and spins were searched with the learned potential OrbMol-v2. The lowest few of each spin were then relaxed in PBE0-D3(BJ), which also gave the harmonic vibrations. That used x2c-TZVPPall on C and H, and the energies' basis on other atoms.", "energies": "Single points on those structures, each with a search for lower electronic states, in x2c-TZVPPall (quadruple zeta from K on) with added diffuse functions, and with no counterpoise correction. Open shells are unrestricted, and so is a singlet where that lowers it. Each species has the spin that is lowest in ωB97M-V, which is the main method. ωB97M(2) is a double hybrid.", "CCSD(T)": "On restricted Hartree–Fock orbitals, in x2c-TZVPPall, plus MP2's change on going to x2c-QZVPPall with added diffuse functions. Hf to Hg instead have cc-pwCVTZ-PP and cc-pwCVQZ-PP, with core potentials. The valence is correlated, with any shells just under it, and the rest is frozen. It isn't extrapolated to a complete basis.", "thermal_terms": "An ideal gas at 1 bar, of rigid rotors with PBE0-D3(BJ)'s unscaled harmonic vibrations. The entropy of modes under about 100 cm⁻¹ is damped by Grimme's formula. Only one conformer counts, so entropies and free energies of floppy molecules are rough. All the methods share these terms, and the spin–orbit shift.", "charges_and_bond_orders": "Intrinsic charges and spin populations come from the DFT code's own form of intrinsic atomic orbitals, and bond orders are Wiberg–Mayer indices in similar orbitals.", "spin_orbit_coupling": "Its shift is that of self-consistent two-component PBE0, in a triple-zeta basis with spin–orbit core potentials on heavy atoms. A light degenerate radical has its first-order lowering instead, and a free F, Cl or Br atom has its hydride's shift plus that lowering (an atom's from the DFT code's built-in PBE atom)."}, "check_against_measurements": "This reaction counts as unchecked, as the check had too few cases like it. On 25 measured binding enthalpies of neutral ligands (mostly CO on transition metals, and amines and ethers on group 13), ωB97M-V is off by a mean of 13 kJ/mol (12%), and misses the marks that were set beforehand.", "check_of_the_search": "Of 139 random reactions that were searched again, with 2.5 times the effort and other random starts, 0 of 263 species and 2 of 32 saddles came out over 4 kJ/mol lower. The largest fall in a barrier was 41 kJ/mol (13%). The reaction enthalpies moved by a mean of 0.1 kJ/mol (0.04%). That leaves out 1 whose repeat hadn't ended.", "products_less_reactants": {"enthalpy_at_298_K_kJ_per_mol": {"ωB97M-V": 37.6, "PBE0-D3(BJ)": 33.8, "r²SCAN-D4": 35.3, "ωB97M(2)": 36.4, "CCSD(T)": 35.9}, "agreement": "The 5 values agree on its sign. They span 4 kJ/mol, or 10% of ωB97M-V's.", "its_parts_kJ_per_mol": {"ωB97M-V electronic energy": 43.7, "spin–orbit shift": 0.0, "PBE0-D3(BJ) zero-point energy": -5.6, "heating to 298 K": -0.5}, "PBE0-D3(BJ)_entropy_at_298_K_J_per_mol_K": 130, "ωB97M-V_Gibbs_energy_at_1_bar_kJ_per_mol": {"298 K": -1, "500 K": -28, "700 K": -55}, "D3(BJ)_dispersion's_part_of_PBE0's_value_kJ_per_mol": 21.4}, "the_broken_bond_in_PBE0-D3(BJ)": {"ligand": "C2H4", "binds": "by 2 of its 2 possible donor atoms", "distances_Å": {"La–C": [3.212, 3.242]}, "sum_of_those_bonds'_orders": 0.19, "ligand's_intrinsic_charge_e": 0.07, "ligand's_Bader_charge_e": 0.01, "electronic_energy_to_part_the_unrelaxed_fragments_kJ_per_mol": 47, "their_relaxation_afterwards_kJ_per_mol": {"the rest": -7, "the ligand": 0}}, "ceilings_on_the_rate": {"method": "A rough ceiling, as no path was searched: the equilibrium constant, times the rate at which the two products would rejoin if every collision of hard spheres 5 Å across did so, and at most kT/h. A barrier to rejoining, a change of spin or the need to line up makes the real rate lower, perhaps by powers of ten. It's the forward rate alone, in the high-pressure limit, so a small molecule at a reactor's pressure can be far slower, and a surface far faster. The rates aren't checked against measurements, and an error of 10 kJ/mol changes one 8-fold at 300 °C. The methods share their entropies, whose error can be tenfold too, and isn't in the spread.", "200 °C": {"log10_of_the_rate_per_s": {"ωB97M-V": 12.6, "PBE0-D3(BJ)": 13.0, "r²SCAN-D4": 12.9, "ωB97M(2)": 12.7, "CCSD(T)": 12.8}, "spread_across_methods_in_powers_of_ten": 0.4, "at the cap that kT/h sets": ["PBE0-D3(BJ)"], "in_ωB97M-V": {"set_by": "the products' parting", "ΔH_kJ_per_mol": 35, "log10_of_the_prefactor_of_exp(−ΔH/RT)_per_s": 16.5}}, "300 °C": "In every method it's at the cap that kT/h sets, 10^13.1 per s, so the energies don't limit it.", "400 °C": "In every method it's at the cap that kT/h sets, 10^13.1 per s, so the energies don't limit it."}, "species": [{"species": "LaCp3(C2H4)", "name": "tris(cyclopentadienyl)(ethylene)lanthanum", "formula": "C17H19La", "spin": "singlet", "starts_relaxed": {"by the learned potential": 48, "by DFT, until clearly higher": 2}, "in_PBE0-D3(BJ)": {"bonds_to_the_centre": [{"ligand": "Cp", "count": 2, "binds": "by 5 of its 5 possible donor atoms", "distances_Å": {"La–C": [2.812, 2.819, 2.831, 2.848, 2.85]}, "sum_of_those_bonds'_orders": 1.04, "ligand's_intrinsic_charge_e": -0.38}, {"ligand": "Cp", "count": 1, "binds": "by 5 of its 5 possible donor atoms", "distances_Å": {"La–C": [2.806, 2.807, 2.84, 2.848, 2.863]}, "sum_of_those_bonds'_orders": 1.04, "ligand's_intrinsic_charge_e": -0.4}, {"ligand": "C2H4", "count": 1, "binds": "by 2 of its 2 possible donor atoms", "distances_Å": {"La–C": [3.212, 3.242]}, "sum_of_those_bonds'_orders": 0.19, "ligand's_intrinsic_charge_e": 0.07}], "angles_degrees": {"C2H4–La–Cp": [95, 98, 101], "Cp–La–Cp": [118, 119]}, "centre's_charge_e": {"intrinsic": 1.08, "Bader": 1.86}, "dipole_moment_D": 2.33, "highest_filled_level_eV": -5.8, "orbital_gap_eV": 4.58, "zero_point_energy_kJ_per_mol": 797.2, "entropy_at_298_K_J_per_mol_K": 589, "strongest_harmonic_infrared_bands_[cm⁻¹,km/mol]": [[778, 218], [781, 332], [790, 161], [998, 132], [1039, 65]], "atoms_Å": "La 0.000 0.000 0.000; C 1.767 -1.895 -1.186; C 2.335 -1.630 0.070; C 2.796 -0.299 0.066; C 2.535 0.249 -1.207; C 1.888 -0.730 -1.979; H 1.357 -2.842 -1.505; H 2.404 -2.322 0.894; H 3.301 0.201 0.881; H 2.794 1.246 -1.529; H 1.566 -0.620 -3.005; C 0.011 2.283 -1.702; C 0.068 2.779 -0.383; C -1.185 2.547 0.222; C -2.001 1.883 -0.706; C -1.258 1.722 -1.900; H 0.803 2.327 -2.433; H 0.908 3.289 0.068; H -1.465 2.831 1.225; H -3.027 1.583 -0.548; H -1.616 1.284 -2.821; C -1.644 -1.431 1.856; C -1.760 -0.083 2.238; C -0.512 0.334 2.739; C 0.372 -0.763 2.675; C -0.326 -1.854 2.126; H -2.440 -2.052 1.470; H -2.650 0.524 2.164; H -0.280 1.313 3.131; H 1.402 -0.767 3.002; H 0.071 -2.844 1.960; C -2.455 -1.412 -1.577; C -1.511 -2.348 -1.587; H -3.042 -1.205 -0.689; H -2.692 -0.836 -2.463; H -1.294 -2.944 -0.707; H -0.943 -2.569 -2.482"}}, {"species": "LaCp3", "name": "tris(cyclopentadienyl)lanthanum", "formula": "C15H15La", "spin": "singlet", "starts_relaxed": {"by the learned potential": 32, "by DFT, until clearly higher": 1}, "in_PBE0-D3(BJ)": {"bonds_to_the_centre": [{"ligand": "Cp", "count": 3, "binds": "by 5 of its 5 possible donor atoms", "distances_Å": {"La–C": [2.808, 2.81, 2.814, 2.815, 2.832]}, "sum_of_those_bonds'_orders": 1.06, "ligand's_intrinsic_charge_e": -0.38}], "angles_degrees": {"Cp–La–Cp": [120]}, "centre's_charge_e": {"intrinsic": 1.15, "Bader": 1.88}, "dipole_moment_D": 0.01, "highest_filled_level_eV": -5.94, "orbital_gap_eV": 4.54, "zero_point_energy_kJ_per_mol": 657.5, "entropy_at_298_K_J_per_mol_K": 501, "strongest_harmonic_infrared_bands_[cm⁻¹,km/mol]": [[230, 32], [263, 60], [783, 587], [793, 90], [1039, 93]], "atoms_Å": "La 0.000 0.000 0.000; C -1.678 0.941 -2.046; C -0.981 -0.130 -2.630; C 0.368 0.259 -2.779; C 0.499 1.575 -2.300; C -0.761 1.994 -1.834; H -2.733 0.961 -1.811; H -1.404 -1.080 -2.923; H 1.156 -0.336 -3.221; H 1.406 2.159 -2.287; H -0.994 2.967 -1.423; C 2.585 -0.332 1.067; C 2.692 0.777 0.198; C 1.975 1.843 0.767; C 1.424 1.395 1.987; C 1.813 0.057 2.177; H 3.047 -1.299 0.923; H 3.238 0.803 -0.733; H 1.873 2.835 0.350; H 0.839 1.990 2.676; H 1.560 -0.564 3.022; C -1.232 -2.513 0.309; C -2.313 -1.632 0.126; C -2.390 -0.798 1.256; C -1.367 -1.179 2.152; C -0.651 -2.237 1.567; H -0.924 -3.291 -0.376; H -2.965 -1.597 -0.734; H -3.130 -0.027 1.427; H -1.177 -0.741 3.121; H 0.187 -2.757 2.007"}}, {"species": "C2H4", "name": "ethylene", "formula": "C2H4", "smiles": "C=C", "spin": "singlet"}], "run_times": ["search over shapes, conformers and spins, with the learned potential OrbMol-v2, 3 runs (6 to 37 atoms): 14 to 560 s each on 4 vCPUs (AMD EPYC).", "PBE0-D3(BJ) relaxations and vibrations, in the DFT code, 2 runs (31 to 37 atoms): 278 to 910 s each on 16 vCPUs (AMD EPYC).", "single points in four functionals, with PBE0's charges and bond orders, in the DFT code, 2 runs (31 to 37 atoms): 197 to 502 s each on 16 vCPUs (AMD EPYC).", "PBE0-D3(BJ) relaxations and vibrations, in the DFT code (6 atoms): 10 s on 4 vCPUs (AMD EPYC).", "single points in four functionals, with PBE0's charges and bond orders, in the DFT code (6 atoms): 17 s on 4 vCPUs (AMD EPYC).", "PBE0 single points without and with spin–orbit coupling, in the DFT code, 2 runs (31 to 37 atoms): 15 to 47 s each on 16 vCPUs (AMD EPYC).", "CCSD(T) in a triple-zeta basis, and MP2 in a quadruple-zeta one, in the DFT code, 2 runs (31 to 37 atoms): 145 to 216 s each on one H200.", "PBE0 single points without and with spin–orbit coupling, in the DFT code (6 atoms): 3 s on 4 vCPUs (AMD EPYC).", "CCSD(T) in a triple-zeta basis, and MP2 in a quadruple-zeta one, in the DFT code (6 atoms): 5 s on 4 vCPUs (AMD EPYC).", "PBE0-D3(BJ) single points of the two unrelaxed fragments, in the DFT code (31 atoms): 46 s on 16 vCPUs (AMD EPYC)."]}